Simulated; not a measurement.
{"formula": "CoSc2TiO6", "space_group": "R3", "property": "band gap and magnetic moments under pressure", "method": {"name": "r²SCAN+U (U = 2.3 eV on Co and 1.4 eV on Ti), from cells of slightly less and more volume with the shape and atoms relaxed, at 0 K", "program": "dft", "known_error": "In our tests of r²SCAN on nine mostly stiff crystals without moments, the gap's dE/d ln V was on average 1.0 eV from the measured one and its dE/dP 7 meV per GPa, though a soft crystal's error per GPa can be many times that, and those tests say nothing of a magnet's slopes."}, "notes": ["The remaining notes are on the crystal's structure and ground state.", "In our tests on oxides, the gap in r²SCAN with a U missed measured ones by 0.5 eV on average, and was about as often too wide as too narrow.", "r²SCAN+U can choose the wrong magnetic order, or give one to a crystal that really has none."], "values": {"gap_slope_with_pressure_meV_per_GPa": -12.9, "gap_slope_with_log_volume_eV": 2.3, "least_direct_gap_slope_with_log_volume_eV": 2.16, "log_moment_slope_with_log_volume": 0.03, "hydrostatic_bulk_modulus_GPa": 178}, "structure": {"cell": {"a": 5.218, "c": 14.017}, "sites": [["Co", "3a", 0, 0, 0], ["Sc", "3a", 0, 0, 0.2162], ["Sc", "3a", 0, 0, 0.7144], ["Ti", "3a", 0, 0, 0.5065], ["O", "9b", 0.0029, 0.7104, 0.6072], ["O", "9b", 0.0066, 0.3671, 0.7787]], "relaxed_in": "r²SCAN+U (U = 2.3 eV on Co and 1.4 eV on Ti)", "starting_structure": "a calculated one from the Alexandria database"}, "ground_state": {"method": "r²SCAN+U", "program": "dft", "energy_above_hull_meV_per_atom": 22, "band_gap_eV": 3.14, "magnetic_order": "antiferromagnetic"}, "notes_on_the_results": {"notes": ["With 2% less and more volume (steps of 0.02 in ln V), and the shape and atoms relaxed, in the same magnetic order, the pressure changes by +3.72 and −3.39 GPa, which is a bulk modulus of 178 GPa. Each 1% of volume changes a by 0.26% and c by 0.47%.", "The r²SCAN+U gap changes by −47 meV when squeezed and by +45 meV when stretched, so dE/d ln V is 2.30 eV and dE/dP is −12.9 meV per GPa.", "The least direct gap changes by −46 meV when squeezed and by +40 meV when stretched, so its dE/d ln V is 2.16 eV and its dE/dP is −12.1 meV per GPa.", "The integral of the spin density's size, which is 0.30 μB per atom, changes by −0.06% when squeezed and by +0.04% when stretched, so d ln m/d ln V is 0.03."]}, "run_times": {"this_property": ["r²SCAN+U relaxation in a fixed cell, 5 runs (20 atoms, 196 k-points, spin-polarised): from 26 s (3 steps) to 48 s (6 steps) on 16 vCPUs (AMD EPYC), summing to 3.3 min.", "r²SCAN+U single point with band energies, 3 runs (20 atoms, 196 k-points, spin-polarised): from 16 s to 22 s (both of those: bands at 29 k-points) on 16 vCPUs (AMD EPYC), summing to 59 s.", "Together these used 68 vCPU-minutes."]}}